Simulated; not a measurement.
{"formula": "Pd3P2S8", "space_group": "P-3m1", "property": "an insulator's gap by self-consistent GW, the same whatever the starting functional", "method": {"name": "QSGW, starting from the crystal as relaxed in r²SCAN+rVV10", "program": "VASP 6.6.1; our DFT code", "as_run": ["QSGW, by VASP on top of our DFT code's G₀W₀, on the structure that r²SCAN+rVV10 relaxed in our DFT code, without spin–orbit coupling or phonons. Starting from HSE06, the levels and orbitals are iterated in both G and the screening."], "by_quantity": ["band gap, least direct gap: QSGW"], "in_general": "Quasiparticle self-consistent GW iterates the levels and orbitals until they reproduce themselves, so it doesn't depend on the starting functional. Its screening lacks the attraction between electrons and holes and is too weak, so its gaps were 0.55 eV wider than measured ones on average over 154 crystals (Großmann and colleagues, 2025). Spin–orbit coupling and phonons, which both narrow gaps, are left out. Our DFT code calculates the first step and VASP the further cycles. Our own scripts extrapolate the first step in plane waves and k-points, add the cycles' change, corrected for their coarse mesh, and interpolate onto denser bands."}, "notes": ["QSGW, by VASP on top of our DFT code's G₀W₀, on the structure that r²SCAN+rVV10 relaxed in our DFT code, without spin–orbit coupling or phonons. Starting from HSE06, the levels and orbitals are iterated in both G and the screening."], "structure": {"cell": {"a": 6.882, "c": 7.242}, "sites": [["Pd", "3e", 0.5, 0, 0], ["P", "2d", "1/3", "2/3", 0.3333], ["S", "2d", "1/3", "2/3", 0.5972], ["S", "6i", 0.1794, 0.8206, 0.1872]], "relaxed_in": "r²SCAN+rVV10", "starting_structure": "a measured one from the Crystallography Open Database"}, "values": {"band_gap_by_QSGW_in_eV": 3.26, "least_direct_gap_by_QSGW_in_eV": 3.39}, "notes_on_the_results": {"notes": ["Band gap by QSGW: 3.26 eV, indirect, from A to K. The least direct gap is 3.39 eV, at K.", "Between the two edge states HSE06 gives a gap of 2.60 eV, one step of GW from it gives 3.14 and QSGW gives 3.26."], "on_the_method": {"caveats": ["The numerical error is about ±0.10 eV, its largest part from the cycles' k-mesh."], "uncertainty_of_the_calculation": {"band gap": "0.1 eV"}}}, "run_times": {"this_calculation": ["Our DFT code, G₀W₀@HSE06 quasiparticle energies with their ground state (13 atoms, 2×2×2 k-mesh, 730 bands, 100 eV screening cutoff): 35 s on 4 vCPUs (AMD EPYC).", "Our DFT code, G₀W₀@HSE06 quasiparticle energies with their ground state (13 atoms, 18 k-points, 730 bands, 100 eV screening cutoff): 52 s on 16 vCPUs (AMD EPYC).", "Our DFT code, G₀W₀@r²SCAN quasiparticle energies with their ground state, 3 runs (13 atoms, 6 k-points): from 14 s (730 bands, 100 eV screening cutoff) to 56 s (1,485 bands, 165 eV screening cutoff) on 4 vCPUs (AMD EPYC), summing to 91 s.", "Our DFT code, G₀W₀@r²SCAN quasiparticle energies with their ground state (13 atoms, 6 k-points, 2,883 bands, 260 eV screening cutoff): 76 s on 16 vCPUs (AMD EPYC).", "Our DFT code, r²SCAN+rVV10 single point with band energies (13 atoms, 48 k-points, bands at 3 k-points): 6 s on 4 vCPUs (AMD EPYC)."]}}